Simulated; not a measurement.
{"formula": "ZnIn2Sn", "space_group": "P4/mmm", "property": "relaxed structure and formation energy", "method": {"name": "r²SCAN", "program": "dft", "known_error": "On alloys and other crystals with few anions or none in our tests, it missed measured formation enthalpies by 0.05 eV per atom and volumes by 1.5% on average. Its competing phases and elements may have used any of our builds. Put on one zero, their energies agreed within 0.13 meV per atom in nine of ten, but about one magnetic run in fifty ended in another state."}, "notes": ["A learned potential took the relaxation's first steps, and DFT finished it. No distortion of lower symmetry was looked for, except any that an order of spins or orbitals brings, so the crystal may be unstable against one.", "The values with spin–orbit coupling rest on a further run, with no atom moved. All the others leave it out.", "The hull is built from a list of measured and predicted phases of these elements, in the same method. Most of those were relaxed by a learned potential and then loosely by DFT, which in a few left the potential's cell as it was.", "The states at the Fermi level are averaged over about 0.1 eV.", "The formation energy is relative to hcp Zn, tetragonal In and grey Sn.", "Our list of phases has no other structure of this formula, so none was compared.", "r²SCAN puts grey tin, the reference for Sn, about 0.1 eV per atom too far below white tin, the metal (against the real difference in Mehl et al., arXiv:2010.07168). So a metal's formation energy can be about 0.1 eV too high for each Sn atom, as our fit to measured intermetallics also finds, with a wide scatter. That changes its energy above the hull only where elemental Sn is a competing phase."], "structure": {"cell": {"a": 4.322, "c": 5.105}, "sites": [["Zn", "1a", 0, 0, 0], ["In", "2e", 0, 0.5, 0.5], ["Sn", "1c", 0.5, 0.5, 0]], "relaxed_in": "r²SCAN", "before_relaxation": {"source": "a calculated one from the Alexandria database", "space_group": "P4/mmm", "cell": {"a": 4.403, "c": 5.084}, "sites": [["Zn", "1a", 0, 0, 0], ["In", "2e", 0, 0.5, 0.5], ["Sn", "1c", 0.5, 0.5, 0]]}}, "values": {"formation_energy_eV_per_atom": 0.154, "energy_above_hull_meV_per_atom": 162, "cohesive_energy_eV_per_atom": 2.23, "band_gap_eV": 0.0, "states_at_fermi_level_per_eV_per_atom": 0.41, "unenhanced_sommerfeld_coefficient_mJ_per_K2_per_mol_of_atoms": 0.98, "density_g_per_cm3": 7.2, "volume_Å3_per_atom": 23.84, "magnetic_order": "none", "formation_energy_with_spin_orbit_eV_per_atom": 0.155, "band_gap_with_spin_orbit_eV": 0.0, "states_at_fermi_level_with_spin_orbit_per_eV_per_atom": 0.42, "dimensions_of_bonding": 3, "is_polar": false, "nearest_neighbours_Å": {"In–In": 3.06, "Zn–Sn": 3.06}, "neighbours": {"Zn": "4 Sn at 3.06 Å and 8 In at 3.34 Å [cuboctahedron]", "In": "4 In at 3.06 Å, 4 Zn at 3.34 Å and 4 Sn at 3.34 Å [cuboctahedron]", "Sn": "4 Zn at 3.06 Å and 8 In at 3.34 Å [cuboctahedron]"}, "lowest_mixture_of_other_formulas": [{"formula": "ZnIn2", "space_group": "Fm-3m", "share_of_atoms": 0.75, "formation_energy_eV_per_atom": -0.011, "structure_is_from": "Alexandria"}, {"formula": "Sn", "share_of_atoms": 0.25}], "energy_above_that_mixture_meV_per_atom": 162}, "notes_on_the_results": {"notes": ["No lower state came from starting with parallel or opposed spins."]}, "run_times": {"relaxation_and_ground_state": ["The learned potential PET-MAD, first guess at the structure, which DFT may not use (4 atoms): 10 s on 4 vCPUs (AMD EPYC).", "r²SCAN single point, 12 runs: from 5 s (4 atoms, 384 k-points, light settings) to 14 s (8 atoms, 160 k-points, spin-polarised, light settings) on 4 vCPUs (Intel Xeon), summing to 1.8 min.", "r²SCAN relaxation (4 atoms, 360 k-points, 7 steps): 15 s on 4 vCPUs (Intel Xeon).", "r²SCAN relaxation (4 atoms, 2,178 k-points, 6 steps): 19 s on 16 vCPUs (Intel Xeon).", "r²SCAN single point with band energies (4 atoms, 490 k-points, bands at 228 k-points): 14 s on 4 vCPUs (Intel Xeon).", "r²SCAN single point with density of states (4 atoms, 1,859 k-points): 14 s on 4 vCPUs (Intel Xeon).", "r²SCAN+SOC single point with density of states (4 atoms, 1,859 k-points): 15 s on 16 vCPUs (Intel Xeon).", "Together these used 20 vCPU-minutes."]}}